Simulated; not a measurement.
{"formula": "ScCrP", "space_group": "P-62m", "property": "magnetic ground state among collinear orders", "method": {"name": "r²SCAN", "program": "dft", "known_error": "On metals of V to Ni other than oxides and halides in our tests, it told rightly whether a magnet has a net moment or is an antiferromagnet in 82 of 96, made strong magnets' net moments 14% too large on average, and gave moments to 13 of 22 that have no magnetic order. Its competing phases and elements may have used any of our builds. Put on one zero, their energies agreed within 0.13 meV per atom in nine of ten, but about one magnetic run in fifty ended in another state."}, "notes": ["The moments are spins alone, and a site's is that within a sphere whose radius is about 0.4 of its atom's shortest bond.", "r²SCAN puts the magnetic metals Cr, Fe and Co too low in energy beside many of their compounds, so one that has been made can seem unstable, most of all where that element is among its competing phases.", "Plain r²SCAN's moments in the antiferromagnetic metals that we tested were about right where the measured ones are large, but 1 to 2 μB too high where those are about 2 μB or less. Plain r²SCAN also gives moments, small or large, to many metals that have no magnetic order."], "caution": "Some of these results are doubtful; see the notes after them.", "structure": {"cell": {"a": 6.598, "c": 3.598}, "sites": [["Sc", "3f", 0.4048, 0, 0], ["Cr", "3g", 0.7587, 0, 0.5], ["P", "1a", 0, 0, 0], ["P", "2d", "1/3", "2/3", 0.5]], "relaxed_in": "r²SCAN", "starting_structure": "a calculated one from the Open Quantum Materials Database"}, "values": {"magnetic_order": "antiferromagnetic", "kind_of_order_is_decided_in_this_method": true, "net_moment_μB_per_formula_unit": 0.0, "site_moments_μB": {"Cr": [2.37, -2.37, 2.31, -2.31]}, "list_of_orders": [{"order": "the ground state's order (spins opposed in none of the Cr–Cr pairs at 2.71 Å, all at 3.63 Å and 2/3 at 4.42 Å)", "energy_meV_per_magnetic_atom": -1.0}, {"order": "parallel spins", "energy_meV_per_magnetic_atom": 0}, {"order": "spins opposed in none of the Cr–Cr pairs at 2.71 Å, none at 3.63 Å and 2/3 at 4.42 Å", "energy_meV_per_magnetic_atom": 27}, {"order": "spins opposed in none of the Cr–Cr pairs at 2.71 Å, half at 3.63 Å and none at 4.42 Å", "energy_meV_per_magnetic_atom": 48}]}, "ground_state": {"method": "r²SCAN", "program": "dft", "energy_above_hull_meV_per_atom": 151}, "notes_on_the_results": {"notes": ["By their coarse meshes of k-points, the list's energies can be several meV off.", "Spins are parallel out to 2.76 Å, and opposed in all of the Cr–Cr pairs at 3.60 Å and in 2/3 at 4.43 Å.", "This is the lowest state found from 11 collinear starts. The list's distances and energies, per Cr, are from rougher runs with fewer k-points, on the structure relaxed from parallel spins. With the two compared states relaxed and with the full k-points, this state lies 10.5 meV per Cr below parallel spins. The list leaves out further states, from +66 up.", "By our own fit to the orders' energies, the couplings compete. So a non-collinear order, which this search leaves out, may be lower.", "In its magnetic order, a distortion shifts atoms by up to 0.02 Å, which is averaged out in the structure that is given."]}}